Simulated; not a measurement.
{"formula": "NH4VBP2O8(OH)", "space_group": "P2_1/c", "property": "magnetic ground state among collinear orders", "method": {"name": "r²SCAN+U (U = 1 eV on V)", "program": "dft", "known_error": "On oxides and halides with a U in our tests, it told rightly whether a magnet has a net moment or is an antiferromagnet in 158 of 184, missed measured ordered moments by 0.3 μB on average, and gave an order to 10 of 11 that really have none. Its competing phases and elements may have used any of our builds. Put on one zero, their energies agreed within 0.13 meV per atom in nine of ten, but about one magnetic run in fifty ended in another state."}, "notes": ["The moments are spins alone, and a site's is that within a sphere whose radius is about 0.4 of its atom's shortest bond.", "In our tests on oxides, the gap in r²SCAN with a U missed measured ones by 0.5 eV on average, and was about as often too wide as too narrow."], "caution": "Some of these results are doubtful; see the notes after them.", "values": {"magnetic_order": "antiferromagnetic", "kind_of_order_is_decided_in_this_method": false, "net_moment_μB_per_formula_unit": 0.0, "site_moments_μB": {"V": [1.54, -1.54]}, "list_of_orders": [{"order": "the ground state's order (spins opposed in all of the V–V pairs at 5.14 Å, none at 5.17 Å and none at 5.85 Å)", "energy_meV_per_magnetic_atom": -1.0}, {"order": "spins opposed in all of the V–V pairs at 5.14 Å, none at 5.17 Å and all at 5.85 Å", "energy_meV_per_magnetic_atom": -1.0}, {"order": "spins opposed in all of the V–V pairs at 5.14 Å, all at 5.17 Å and none at 5.85 Å", "energy_meV_per_magnetic_atom": -1.0}, {"order": "spins opposed in all of the V–V pairs at 5.14 Å, all at 5.17 Å and all at 5.85 Å", "energy_meV_per_magnetic_atom": -1.0}, {"order": "parallel spins", "energy_meV_per_magnetic_atom": 0}]}, "structure": {"cell": {"a": 9.457, "b": 8.256, "c": 9.772, "beta": 103.71}, "sites": [["N", "4e", 0.1704, 0.0929, 0.0665], ["H", "4e", 0.1024, 0.1858, 0.0232], ["H", "4e", 0.1361, 0.0459, 0.1516], ["H", "4e", 0.1699, 0.0038, -0.0073], ["H", "4e", 0.2733, 0.1363, 0.1049], ["H", "4e", 0.3922, 0.09, 0.4999], ["V", "4e", 0.2126, 0.6527, 0.9333], ["B", "4e", 0.3317, 0.065, 0.6902], ["P", "4e", 0.0768, 0.5614, 0.2043], ["P", "4e", 0.4219, 0.7446, 0.7204], ["O", "4e", 0.0735, 0.5114, 0.8039], ["O", "4e", 0.084, 0.6672, 0.0786], ["O", "4e", 0.1164, 0.6515, 0.3462], ["O", "4e", 0.1865, 0.0833, 0.7155], ["O", "4e", 0.3113, 0.05, 0.5345], ["O", "4e", 0.3475, 0.6297, 0.801], ["O", "4e", 0.3706, 0.7263, 0.5614], ["O", "4e", 0.4081, 0.5758, 0.2639], ["O", "4e", 0.4098, 0.2146, 0.7369]], "relaxed_in": "r²SCAN+U (U = 1 eV on V)", "starting_structure": "a measured one from the Crystallography Open Database"}, "ground_state": {"method": "r²SCAN+U", "program": "dft", "energy_above_hull_meV_per_atom": 0}, "notes_on_the_results": {"notes": ["By their coarse meshes of k-points, the list's energies can be several meV off.", "The magnetic order is undecided, since the lowest states are too close to rank with confidence. One of them has a net moment of 1.0 μB per formula unit, and the values are for another. Spins are opposed in all of the V–V pairs at 5.14 Å and in none at 5.17 Å. The spins form (010) layers 1.6 to 2.5 Å apart, two up and two down.", "This is the lowest state found from 14 collinear starts. The list's distances and energies, per V, are from rougher runs with fewer k-points, on the structure relaxed from parallel spins. With the full k-points, and relaxed only where that promised a gain, this state lies 1.0 meV per V below parallel spins. Relaxing this order promised next to no gain, so its structure is the one to which the parallel start relaxed. The gap depends on the order: in r²SCAN+U and on the same k-points, another state, with a net moment of 1.0 μB per formula unit, has a gap that is 0.10 eV narrower. In the rougher runs, an opposed order at −1.0 meV per V has a gap in r²SCAN+U that is 0.21 eV wider than parallel spins'. The list leaves out further states, from −0.7 up.", "The electrons with a U may settle in several states, and this is the lowest that a search found in this cell."]}}